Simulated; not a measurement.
{"formula": "Zn2GaCr3Te8", "space_group": "R-3m", "property": "relaxed structure and formation energy", "method": {"name": "r²SCAN+rVV10", "program": "dft", "known_error": "On compounds with a large volume per atom in our tests, it missed measured formation enthalpies by 0.06 eV per atom and volumes by 1.7% on average. Its competing phases and elements may have used one too. Put on one zero, their energies agreed within 0.13 meV per atom in nine of ten, but about one magnetic run in fifty ended in another state."}, "notes": ["A learned potential took the relaxation's first steps, and DFT finished it. No distortion of lower symmetry was looked for, except any that an order of spins or orbitals brings, so the crystal may be unstable against one.", "The values with spin–orbit coupling rest on a further run, with no atom moved and the spins started along c. All the others leave it out.", "The hull is built from a list of measured and predicted phases of these elements, in the same method. Most of those were relaxed by a learned potential and then loosely by DFT, which in a few left the potential's cell as it was.", "In our tests the cohesive energies of 22 transition metals missed by 0.4 eV per atom on average, and a compound carries its elements' errors in proportion.", "A label such as Te1 counts that element's sites, in the structure's order.", "Our list of phases has no other structure of this formula, so none was compared.", "Its band edges weren't searched for again with spin–orbit coupling, so its gap with that may be too wide. Its two gaps alone don't show whether spin–orbit coupling has inverted the bands.", "r²SCAN+rVV10 can give a metal moments that are too large, or that the real one lacks, and can choose the wrong order."], "caution": "Some of these results are doubtful; see the notes after them.", "values": {"formation_energy_eV_per_atom": -0.434, "energy_above_hull_meV_per_atom": 37, "cohesive_energy_eV_per_atom": 3.12, "band_gap_eV": 0.0, "states_at_fermi_level_per_eV_per_atom": 0.016, "unenhanced_sommerfeld_coefficient_mJ_per_K2_per_mol_of_atoms": 0.04, "density_g_per_cm3": 6.18, "volume_Å3_per_atom": 26.43, "magnetic_order": "antiferromagnetic", "kind_of_order_is_decided_in_this_method": true, "net_moment_μB_per_formula_unit": 0.0, "formation_energy_with_spin_orbit_eV_per_atom": -0.427, "band_gap_with_spin_orbit_eV": 0.09, "dimensions_of_bonding": 3, "is_polar": false, "nearest_neighbours_Å": {"Zn–Te": 2.63, "Cr–Te": 2.73, "Ga–Te": 2.79}, "neighbours": {"Zn": "4 Te (3 at 2.63 and 1 at 2.66 Å) [ZnTe₄ tetrahedron]", "Ga": "6 Te at 2.79 Å [GaTe₆ octahedron, angles 85 to 95°]", "Cr": "6 Te (4 at 2.73 and 2 at 2.76 Å) [CrTe₆ octahedron, angles 85 to 95°]", "Te1": "1 Zn at 2.66 Å and 3 Cr at 2.76 Å", "Te2": "1 Zn at 2.63 Å, 2 Cr at 2.73 Å and 1 Ga at 2.79 Å"}, "lowest_mixture_of_other_formulas": [{"formula": "ZnCr2Te4", "space_group": "Fd-3m", "share_of_atoms": 0.75, "formation_energy_eV_per_atom": -0.48, "structure_is_by_analogy": true}, {"formula": "ZnGa2Te4", "space_group": "I-4", "share_of_atoms": 0.25, "formation_energy_eV_per_atom": -0.447, "structure_is_from": "the Materials Project"}], "energy_above_that_mixture_meV_per_atom": 37}, "structure": {"cell": {"a": 8.078, "c": 19.641}, "sites": [["Zn", "6c", 0, 0, 0.377], ["Ga", "3a", 0, 0, 0], ["Cr", "9d", 0.5, 0, 0.5], ["Te", "6c", 0, 0, 0.2417], ["Te", "18h", 0.156, 0.844, 0.0884]], "relaxed_in": "r²SCAN+rVV10", "before_relaxation": {"source": "a calculated one, made by putting other elements into a structure from the Materials Project or the Crystallography Open Database and relaxing it with the learned potential PET-OMat", "space_group": "R-3m", "cell": {"a": 8.128, "c": 19.909}, "sites": [["Zn", "6c", 0, 0, 0.3766], ["Ga", "3a", 0, 0, 0], ["Cr", "9d", 0.5, 0, 0.5], ["Te", "6c", 0, 0, 0.2404], ["Te", "18h", 0.1552, 0.8448, 0.0901]]}}, "notes_on_the_results": {"notes": ["The states at the Fermi level are averaged over about 0.1 eV. The mesh of k-points doesn't resolve so few, so they and the Sommerfeld coefficient are only rough.", "Through its 4 Te, Zn shares corners with 3 Ga and 9 Cr. Through its 6 Te, Ga shares edges with 6 Cr, and corners with 6 Zn. Through its 6 Te, Cr shares edges with 2 Ga and 4 Cr, and corners with 6 Zn.", "The formation energy is relative to hcp Zn, α-Ga, antiferromagnetic bcc Cr and trigonal Te.", "Any gap is under 0.05 eV, as the valence and conduction bands touch or nearly do.", "Its bands, in r²SCAN+rVV10, touch or overlap only slightly, and that functional can close a real gap."]}, "run_times": {"relaxation_and_ground_state": ["The learned potential PET-OMat, first guess at the structure, which DFT may not use (14 atoms): 10 s on 4 vCPUs (AMD EPYC).", "r²SCAN+rVV10 single point (14 atoms, 3×3×3 k-mesh, spin-polarised): 16 s on 4 vCPUs (AMD EPYC).", "r²SCAN+rVV10 single point, 9 runs (spin-polarised): from 10 s (14 atoms, 5×5×5 k-mesh, light settings) to 38 s (28 atoms, 64 k-points, light settings) on 16 vCPUs (AMD EPYC), summing to 3.3 min.", "r²SCAN+rVV10 relaxation, 2 runs (spin-polarised): 24 s (14 atoms, 5×5×5 k-mesh, 5 steps) and 35 s (28 atoms, 108 k-points, 4 steps) on 16 vCPUs (AMD EPYC).", "r²SCAN+rVV10 single point with band energies, 2 runs (28 atoms, 108 k-points, spin-polarised): 25 s (bands at 3 k-points) and 55 s (bands at 35 k-points) on 16 vCPUs (AMD EPYC).", "r²SCAN+rVV10 single point with density of states (28 atoms, 32 k-points, 256-point k-mesh for the density of states, spin-polarised): 72 s on 16 vCPUs (AMD EPYC).", "r²SCAN+rVV10+SOC single point with density of states (28 atoms, 32 k-points, 256-point k-mesh for the density of states): 18 min on 16 vCPUs (AMD EPYC).", "r²SCAN+rVV10+SOC single point with band energies (28 atoms, 32 k-points, bands at 8 k-points): 10 min on 16 vCPUs (AMD EPYC).", "Together these used 9.3 vCPU-hours."]}}